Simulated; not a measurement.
{"formula": "Y5MgCu4", "space_group": "P4/mmm", "property": "optical response and colour of a metal", "method": {"name": "r²SCAN", "program": "dft", "known_error": "In our tests on 21 metals, its reflectance near 633 nm missed the measured one by 4 percentage points in the median, but by 19 to 28 in copper, TiN and AuAl₂, and in an earlier test by 38 in VN."}, "notes": ["The spectrum is that of independent particles, without local fields or spin–orbit coupling. The free electrons' damping isn't calculated, but taken as 0.1 eV. The transitions between bands are smeared by 0.1 eV, and their lifetimes, which would smooth peaks and dips, are left out.", "A reflectance is a flat surface's at normal incidence, and the colour is that of its mirror reflection in daylight. They and ε are means over polarisations. The film is free-standing and has that mean ε, and the sunlight is AM1.5G. The sphere is far smaller than the wavelength, and a value for a range is a mean over photon energy.", "r²SCAN puts the filled d bands of Cu too high, so any transitions from them begin too low, in a true metal by some tenths of an eV.", "The lowest plasmon is taken as the first energy at which ε₁ rises through zero with an ε₂ under 2, or under 5 if that zero is sharp. The strongest peak of energy loss can lie far higher. Over 8 eV ε₁ often grazes zero, so the plasmon can be many eV wide, and another zero could have counted. Its energy hasn't been tested against measurement."], "structure": {"cell": {"a": 3.478, "c": 18.374}, "sites": [["Y", "1a", 0, 0, 0], ["Y", "2g", 0, 0, 0.1879], ["Y", "2g", 0, 0, 0.3737], ["Mg", "1d", 0.5, 0.5, 0.5], ["Cu", "2h", 0.5, 0.5, 0.0935], ["Cu", "2h", 0.5, 0.5, 0.2845]], "relaxed_in": "r²SCAN", "starting_structure": "a calculated one from the Alexandria database"}, "values": {"unscreened_plasma_energy_of_free_electrons_eV": 4.25, "least_unscreened_plasma_energy_over_polarisations_eV": 3.65, "polarisation_of_plasmon_and_onset": "across c", "lowest_plasmon_eV": 11.98, "interband_onset_eV": null, "reflectance_percent": {"450 nm": 41, "550 nm": 48, "633 nm": 52, "650 nm": 54}, "permittivity_at_633_nm": {"ε1": -4.2, "ε2": 9.7}, "interband_ε2": {"0.5 eV": 69, "0.75 eV": 47, "1 eV": 26, "1.25 eV": 18, "1.5 eV": 14, "2 eV": 9.4, "3 eV": 6.2, "5 eV": 7.1}, "plasmonic_quality_−ε1/ε2_at_633_nm": 0.43, "colour_CIELAB": {"L*": 75, "a*": 0, "b*": 8, "C*": 8}, "sunlight_absorbed_by_an_opaque_piece_percent": 40, "daylight_through_a_10_nm_film_percent": 42, "width_of_hyperbolic_range_eV": 0.0, "absorption_of_a_small_sphere_in_water_um2_per_um3": {"400 to 700 nm": 30, "700 to 1350 nm": 7.1}, "mean_interband_ε2_from_800_to_2500_nm": 32}, "ground_state": {"method": "r²SCAN", "program": "dft", "energy_above_hull_meV_per_atom": 22, "magnetic_order": "none"}, "notes_on_the_results": {"notes": ["The free electrons' plasma energy is 4.25 eV (4.5 across c and 3.6 along c). The plasmon is given for light polarised across c, where the crystal conducts best. That polarisation's ε₁ first rises through zero at 2.98 eV, but with an ε₂ of 6.6 that is too damped to count as a plasmon. The lowest zero that is sharp, or has little loss, is the plasmon at 11.98 eV.", "Up to 8 eV, the mean ε₂ of the transitions between bands has a local peak of 10 at 4.2 eV. For light polarised across c, the ε₂ of the transitions between bands is already over 1 at 0.3 eV, the lowest energy that is looked at, so no onset is given. A clear window, in which it stays under 1 just above the plasmon, is looked for only where the plasmon lies under 5 eV.", "At 633 nm, depending on the polarisation, it reflects 50% across c and 58% along c, a contrast of 8 points.", "Between 0.5 and 5 eV, a small sphere of it in water absorbs with its most prominent peak at 2.91 eV, where its cross-section for each volume is 40 μm² per μm³ and ε is −0.71 + 5.9i for the polarisation that absorbs most. By 5 eV that cross-section has risen further, to 74. The sphere's plasmon needs ε₁ near −3.5 and a small ε₂.", "From 4.26 eV to 4.36 eV, ε₁ is negative for one polarisation and positive for another. But to count as hyperbolic it has to be larger in size than ε₂ in both, and no such range is 0.05 eV wide. Within that stretch it comes nearest at 4.30 eV, where ε is −0.32 + 10i across c and 0.29 + 9.6i along c."]}, "run_times": {"this_property": ["r²SCAN single point with independent-particle optics (10 atoms, 324 k-points, 162-point k-mesh for the optics, 162 bands, k·p interpolation between the k-points): 80 s on 4 vCPUs (AMD EPYC)."]}}